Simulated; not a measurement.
{"formula": "FeNiRh2", "space_group": "P4/mmm", "property": "band gap", "method": {"name": "HSE06, without phonons or spin–orbit coupling", "program": "dft", "known_error": "In our tests HSE06 closed several narrow gaps, of up to 0.3 eV, and an optical one of 0.75 eV. A zero can also be false where the real crystal has a lower symmetry."}, "notes": ["The remaining notes are on the crystal's structure and ground state.", "r²SCAN puts the magnetic metals Cr, Fe and Co too low in energy beside many of their compounds, so one that has been made can seem unstable, most of all where that element is among its competing phases.", "r²SCAN can give a metal moments that are too large, or that the real one lacks, and can choose the wrong order."], "caution": "The crystal's structure or ground state is in some doubt; see the notes after the results.", "values": {"band_gap_eV": 0.0}, "structure": {"cell": {"a": 3.776, "c": 3.585}, "sites": [["Fe", "1a", 0, 0, 0], ["Ni", "1c", 0.5, 0.5, 0], ["Rh", "2e", 0, 0.5, 0.5]], "relaxed_in": "r²SCAN", "starting_structure": "a calculated one from the Alexandria database"}, "ground_state": {"method": "r²SCAN", "program": "dft", "energy_above_hull_meV_per_atom": 36, "band_gap_eV": 0.0, "magnetic_order": "ferromagnetic"}, "notes_on_the_results": {"notes": ["Neither spin has a gap at the Fermi level in HSE06.", "The remaining notes are on the crystal's structure and ground state.", "The ground state leaves out spin–orbit coupling, which is strong on Rh, and can change or remove the moments, and with them the order and any gap."]}, "run_times": {"this_property": ["HSE06 single point with band energies (4 atoms, 250 k-points, bands at 10 k-points, spin-polarised): 20 s on 16 vCPUs (AMD EPYC).", "HSE06 single point (4 atoms, 250 k-points, spin-polarised): 13 s on 16 vCPUs (AMD EPYC).", "Together these used 8.8 vCPU-minutes."]}}